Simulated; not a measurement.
{"formula": "Sr2PdRhO6", "space_group": "C2/m", "property": "magnetic ground state among collinear orders", "method": {"name": "r²SCAN", "program": "dft", "known_error": "On insulators without a U in our tests, it told rightly whether a magnet has a net moment or is an antiferromagnet in 124 of 135, missed measured ordered moments by 0.4 μB on average, and gave an order to 9 of 22 that really have none. Its competing phases and elements may have used any of our builds. Put on one zero, their energies agreed within 0.13 meV per atom in nine of ten, but about one magnetic run in fifty ended in another state."}, "notes": ["The moments are spins alone, and a site's is that within a sphere whose radius is about 0.4 of its atom's shortest bond. That holds only a third to three quarters of a 4d or 5d ion's spin.", "A label such as O2 counts that element's sites, in the structure's order."], "caution": "Some of these results are doubtful; see the notes after them.", "structure": {"cell": {"a": 9.678, "b": 5.467, "c": 5.669, "beta": 124.97}, "sites": [["Sr", "4i", 0.2497, 0, 0.7454], ["Pd", "2a", 0, 0, 0], ["Rh", "2d", 0, 0.5, 0.5], ["O", "4i", 0.2509, 0, 0.1692], ["O", "8j", 0.0485, 0.2502, 0.306]], "relaxed_in": "r²SCAN", "starting_structure": "a calculated one from the Alexandria database"}, "values": {"magnetic_order": "antiferromagnetic", "kind_of_order_is_decided_in_this_method": true, "net_moment_μB_per_formula_unit": 0.0, "site_moments_μB": {"Rh": [0.61, -0.61], "O2": [0.12, -0.12]}, "list_of_orders": [{"order": "the ground state's order (spins opposed in all of the Rh–Rh pairs at 5.47 Å, half at 5.56 Å, half at 5.62 Å and none at 5.67 Å)", "energy_meV_per_magnetic_atom": -18.7}, {"order": "spins opposed in none of the Rh–Rh pairs at 5.47 Å, all at 5.56 Å, none at 5.62 Å and all at 5.67 Å", "energy_meV_per_magnetic_atom": -17.4}, {"order": "spins opposed in none of the Rh–Rh pairs at 5.47 Å, none at 5.56 Å, all at 5.62 Å and all at 5.67 Å", "energy_meV_per_magnetic_atom": -15.1}, {"order": "spins opposed in all of the Rh–Rh pairs at 5.47 Å, half at 5.56 Å, half at 5.62 Å and all at 5.67 Å", "energy_meV_per_magnetic_atom": -3.7}, {"order": "parallel spins", "energy_meV_per_magnetic_atom": 0}]}, "ground_state": {"method": "r²SCAN", "program": "dft", "energy_above_hull_meV_per_atom": 39}, "notes_on_the_results": {"notes": ["By their coarse meshes of k-points, the list's energies can be several meV off.", "Spins are opposed in all of the Rh–Rh pairs at 5.47 Å and in half at 5.56 Å. The spins form alternating (110) layers, 4.5 Å apart.", "This is the lowest state found from ten collinear starts. The list's distances and energies, per Rh, are from rougher runs with fewer k-points, on the structure relaxed from parallel spins. With the full k-points, and relaxed only where that promised a gain, this state lies 18.3 meV per Rh below parallel spins. Relaxing this order promised next to no gain, so its structure is the one to which the parallel start relaxed. The list leaves out further states, from −2.1 up. In the list, the state at 0 is a metal.", "Without a U, the gap in r²SCAN of a compound with moments on an open d shell can be several times too narrow.", "The ground state leaves out spin–orbit coupling, which is strong on Rh, and can change or remove the moments, and with them the order and any gap."]}}